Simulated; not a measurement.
{"material": "amorphous SiO₂/largely crystalline HfO₂ with an oxide layer of 75% Zr and 25% Pb", "family": "dipole layers between amorphous silica and largely crystalline hafnia", "design": {"dopant": "Zr", "codopant": "Pb", "share": 25}, "added_cations_1e14_per_cm2": {"Pb": 1.81, "Zr": 5.44}, "method": "Learned potentials made this structure. NEP89 quenched the two films, and PET-MAD relaxed them, and then, with every mass set to 25 u, melted the middle of the stack at 5000 K, held it at 3200 K for 4.5 ps, cooled it to 1400 K in 9 ps and then to 100 K, and relaxed it. r²SCAN at 500 eV (PAW, Γ point, dipole correction) then relaxed it for up to 12 steps, towards 0.12 eV/Å. Atoms tagged 0 stayed where the potentials put them, and those tagged 2 moved as one body. The undoped stacks' and crystalline oxides' values were calculated beforehand in the DFT code, with the same PAW files. A threshold shift is the vacuum step of a blank, which is the same stack with a layer of HfO₂, less this stack's.", "check_against_measurements": "This method missed its check: for six elements, differences between mean shifts were 0.32 V off, where 0.25 was allowed and predicting no change gives 0.44. That supports a large change's direction, and not its size. The other quantities are unchecked. No measured shift was compared for Pb. No measured shift was compared for Zr.", "limits": "There is no silicon channel, gate metal or fixed charge, and the layer was put at the interface by hand. The potentials have no explicit long-range electrostatics. PET-MAD's energies favour large dipoles more than r²SCAN's do, so it probably exaggerates differences between layers. The slab's free faces can set its gap. The melt's height is fixed by an assumed volume for each oxide, which the added thickness mostly repeats.", "note": "This is one small glass. Its step scatters from glass to glass by 0.6 to 1.2 V, depending on the layer, so only the mean of many is a prediction. A state's shares are as the DFT code divides it among the atoms, and another division would give other shares.", "zero_of_the_shifts": "The blank only adds HfO₂ to HfO₂, which should shift nothing, yet its vacuum step lies 0.26 ± 0.05 V from that of the stack with no layer, for an unknown cause. So the zero of these shifts is unsure by about that much, and those from the blank were mostly more negative than the measured ones. This layer's mean shift is negative from the blank and positive from the stack with no layer, so the calculation doesn't show which way it moves a threshold.", "threshold_shift_of_all_cells_V": {"mean": -0.246, "standard_error": 0.059, "cells": 128, "mean_from_the_stack_with_no_layer": 0.019}, "r2SCAN": {"vacuum_step_hafnia_less_silica_eV": -1.152, "slab_gap_eV": 3.939, "highest_filled_state_shares": {"O": 0.95, "Si": 0.0, "Hf": 0.05, "Zr": 0.0, "Pb": 0.0}, "lowest_empty_state_shares": {"O": 0.43, "Si": 0.01, "Hf": 0.12, "Zr": 0.09, "Pb": 0.35}, "threshold_shift_V": -0.55, "largest_force_left_eV_per_angstrom": 0.069, "dopants": {"Pb": {"effective_coordination_number": 4.35, "oxygen_bond_angstrom": 2.462, "share_of_its_oxygens_on_Si": 0.56, "share_of_its_oxygens_on_Hf": 0.33}, "Zr": {"effective_coordination_number": 5.15, "oxygen_bond_angstrom": 2.076, "share_of_its_oxygens_on_Si": 0.52, "share_of_its_oxygens_on_Hf": 0.41}}, "Si_O_Si_bridges": 40, "oxygens_on_one_Si": 16, "O_O_bonds": 0}, "structure_from_the_learned_potentials": {"cell_angstrom": [10.5, 10.5, 29.0], "elements": "O O O O O Si Si Si Si O Si Si O O O O O O O O Si Si O O Si Si O O O O Si O O Si Si O O Si O O Si Si Si Si O Si O O O O O O Si Si O O O Si O O O O O Si O O O O O Si O O Hf O Hf Hf Hf Hf O O O O O O O O O O O Hf O O O O O O O O O O O O O O Hf Hf Hf O O O O O Hf Hf Hf O O O O O Hf Hf Hf Hf Hf Hf O Hf O Hf Hf O O O O O Hf Hf O O Hf O O O Zr O O Pb O Zr O O O O O O Zr O Zr Zr O O Zr O Pb O", "tags": "0110100111100100111001010110001111000011111110111000011100000000001110012211112111212112212221211212122112122121212112121221222211221111212221121111111111111111111111", "positions_angstrom": [[1.5, 6.109, 8.503], [10.358, 3.407, 14.809], [8.776, 9.375, 11.769], [9.453, 1.032, 5.176], [9.848, 6.914, 13.646], [4.208, 8.184, 6.181], [9.647, 2.476, 5.971], [8.681, 5.78, 13.513], [9.97, 9.526, 10.627], [4.093, 9.607, 10.776], [7.98, 4.754, 9.393], [3.072, 6.487, 8.369], [7.533, 4.379, 7.872], [1.367, 4.997, 13.267], [8.498, 3.562, 5.557], [2.8, 2.696, 7.495], [2.185, 1.558, 9.751], [9.316, 4.517, 12.704], [5.354, 7.464, 11.626], [9.347, 2.106, 7.534], [7.524, 4.675, 6.286], [0.199, 3.859, 13.293], [7.769, 8.031, 7.614], [2.753, 9.804, 16.286], [6.704, 9.218, 7.644], [10.488, 6.74, 8.865], [7.285, 6.158, 12.74], [3.265, 4.152, 5.41], [8.193, 6.123, 5.901], [9.105, 8.671, 5.374], [1.343, 9.097, 16.596], [4.36, 1.375, 18.056], [9.335, 0.185, 9.614], [7.219, 2.098, 11.122], [9.963, 10.041, 5.687], [0.976, 9.902, 5.168], [5.645, 8.907, 6.459], [2.952, 1.328, 8.359], [6.252, 0.955, 10.457], [0.776, 10.183, 11.343], [6.191, 6.079, 11.542], [3.872, 7.956, 11.127], [8.36, 0.085, 12.825], [4.781, 3.505, 12.443], [9.459, 5.518, 9.338], [2.338, 2.895, 5.938], [8.458, 1.457, 11.915], [3.528, 6.967, 9.874], [6.963, 5.792, 10.137], [3.351, 7.867, 7.534], [0.69, 3.065, 5.806], [9.98, 10.101, 7.309], [4.397, 5.188, 6.049], [5.19, 10.399, 9.795], [5.958, 9.17, 9.083], [0.076, 10.117, 16.529], [5.934, 4.643, 5.846], [2.359, 10.478, 5.783], [3.961, 5.355, 7.617], [3.424, 9.337, 5.361], [2.252, 0.192, 7.415], [2.692, 1.472, 5.188], [4.458, 0.77, 8.623], [8.807, 7.499, 6.508], [10.143, 7.243, 7.371], [4.354, 6.725, 5.434], [10.338, 8.047, 9.9], [5.04, 4.902, 11.687], [7.769, 3.302, 10.174], [9.003, 0.622, 8.091], [7.481, 0.161, 7.661], [2.747, 7.793, 12.308], [3.987, 4.962, 23.404], [5.137, 3.211, 23.828], [8.35, 8.457, 19.57], [6.223, 1.933, 14.495], [0.304, 6.628, 18.565], [8.283, 1.354, 19.762], [10.387, 3.221, 23.832], [4.159, 10.229, 20.008], [4.079, 6.772, 19.822], [1.599, 3.178, 20.179], [2.695, 3.219, 23.779], [3.249, 6.404, 14.891], [5.457, 4.963, 22.014], [9.419, 3.1, 19.783], [1.567, 8.26, 18.014], [5.456, 8.464, 22.012], [10.383, 10.22, 23.827], [2.874, 8.568, 19.685], [7.941, 10.218, 23.778], [7.983, 8.468, 21.82], [5.458, 1.466, 22.009], [8.23, 5.359, 15.038], [2.692, 10.216, 23.775], [9.299, 10.216, 19.551], [4.114, 3.178, 19.848], [2.736, 1.471, 21.82], [1.599, 1.336, 14.8], [2.734, 8.47, 21.815], [9.394, 7.867, 17.846], [5.134, 10.215, 23.825], [5.132, 6.713, 23.827], [6.874, 6.609, 19.996], [5.553, 6.88, 18.39], [1.322, 10.221, 22.302], [2.882, 1.415, 19.688], [7.985, 4.967, 21.823], [10.383, 6.717, 23.828], [6.079, 3.386, 16.267], [7.94, 6.721, 23.778], [1.669, 5.004, 18.268], [6.576, 3.215, 22.303], [5.646, 3.136, 18.454], [1.325, 3.221, 22.304], [7.174, 4.63, 18.06], [9.434, 6.637, 20.039], [7.987, 1.47, 21.821], [6.836, 10.226, 20.224], [7.944, 3.218, 23.779], [3.092, 4.965, 19.707], [3.985, 8.464, 23.401], [9.235, 8.468, 23.406], [8.278, 4.912, 19.723], [6.571, 6.715, 22.303], [9.238, 4.967, 23.407], [2.691, 6.72, 23.771], [3.99, 1.464, 23.403], [1.593, 6.803, 20.172], [0.473, 3.303, 18.439], [6.573, 10.216, 22.302], [0.206, 8.47, 22.016], [1.762, 1.761, 17.963], [6.832, 3.259, 20.17], [3.15, 3.483, 16.222], [4.545, 4.954, 18.081], [9.239, 1.47, 23.407], [5.597, 10.243, 18.63], [0.208, 1.474, 22.016], [2.736, 4.965, 21.818], [1.32, 6.719, 22.299], [6.92, 1.415, 18.261], [1.687, 10.228, 20.158], [0.206, 4.969, 22.014], [1.611, 6.865, 13.754], [9.473, 0.062, 14.008], [4.802, 0.928, 15.342], [4.528, 8.401, 15.354], [0.635, 2.651, 12.298], [3.035, 1.477, 16.183], [4.91, 3.716, 14.05], [6.248, 2.684, 12.345], [5.531, 6.596, 16.371], [6.906, 0.185, 13.546], [8.06, 2.19, 15.164], [3.604, 2.502, 12.046], [10.183, 1.384, 15.385], [9.633, 2.414, 17.161], [8.25, 3.885, 16.372], [4.443, 4.856, 15.797], [4.374, 8.585, 18.079], [9.664, 4.956, 17.954], [1.893, 1.356, 11.651], [0.957, 7.964, 15.456], [9.042, 8.409, 15.592], [6.852, 8.606, 18.193]]}, "structure_after_r2SCAN": {"cell_angstrom": [10.5, 10.5, 29.0], "elements": "O O O O O Si Si Si Si O Si Si O O O O O O O O Si Si O O Si Si O O O O Si O O Si Si O O Si O O Si Si Si Si O Si O O O O O O Si Si O O O Si O O O O O Si O O O O O Si O O Hf O Hf Hf Hf Hf O O O O O O O O O O O Hf O O O O O O O O O O O O O O Hf Hf Hf O O O O O Hf Hf Hf O O O O O Hf Hf Hf Hf Hf Hf O Hf O Hf Hf O O O O O Hf Hf O O Hf O O O Zr O O Pb O Zr O O O O O O Zr O Zr Zr O O Zr O Pb O", "tags": "0110100111100100111001010110001111000011111110111000011100000000001110012211112111212112212221211212122112122121212112121221222211221111212221121111111111111111111111", "positions_angstrom": [[1.5, 6.109, 8.503], [10.595, 3.33, 14.606], [8.802, 9.241, 11.605], [9.453, 1.032, 5.176], [10.02, 6.834, 13.338], [4.208, 8.184, 6.181], [9.647, 2.476, 5.971], [8.844, 5.712, 13.292], [10.038, 9.47, 10.539], [4.173, 9.61, 10.786], [8.069, 4.707, 9.357], [3.072, 6.487, 8.369], [7.533, 4.379, 7.872], [1.515, 4.881, 12.952], [8.498, 3.562, 5.557], [2.8, 2.696, 7.495], [2.23, 1.469, 9.78], [9.428, 4.419, 12.499], [5.459, 7.427, 11.559], [9.347, 2.106, 7.534], [7.524, 4.675, 6.286], [0.331, 3.774, 13.054], [7.769, 8.031, 7.614], [2.98, 9.57, 15.838], [6.704, 9.218, 7.644], [10.506, 6.71, 8.838], [7.391, 6.094, 12.642], [3.265, 4.152, 5.41], [8.193, 6.123, 5.901], [9.105, 8.671, 5.374], [1.581, 8.909, 16.274], [4.707, 1.112, 17.639], [9.388, 0.176, 9.589], [7.369, 2.012, 10.996], [9.963, 10.041, 5.687], [0.976, 9.902, 5.168], [5.645, 8.907, 6.459], [2.952, 1.328, 8.359], [6.372, 0.905, 10.337], [0.838, 10.079, 11.288], [6.283, 6.036, 11.455], [3.986, 7.954, 11.074], [8.464, -0.061, 12.667], [4.907, 3.422, 12.265], [9.533, 5.455, 9.3], [2.338, 2.895, 5.938], [8.567, 1.353, 11.824], [3.572, 6.958, 9.857], [7.06, 5.761, 10.067], [3.351, 7.867, 7.534], [0.69, 3.065, 5.806], [9.98, 10.101, 7.309], [4.397, 5.188, 6.049], [5.224, 10.4, 9.76], [5.943, 9.136, 9.063], [0.375, 9.992, 16.188], [5.934, 4.643, 5.846], [2.359, 10.478, 5.783], [3.961, 5.355, 7.617], [3.424, 9.337, 5.361], [2.252, 0.192, 7.415], [2.692, 1.472, 5.188], [4.458, 0.77, 8.623], [8.807, 7.499, 6.508], [10.143, 7.243, 7.371], [4.354, 6.725, 5.434], [10.393, 8.003, 9.847], [5.146, 4.848, 11.557], [7.92, 3.236, 10.092], [9.003, 0.622, 8.091], [7.481, 0.161, 7.661], [2.899, 7.801, 12.277], [4.431, 4.691, 22.976], [5.581, 2.94, 23.401], [8.734, 8.222, 19.179], [6.459, 1.841, 14.258], [0.695, 6.384, 18.156], [8.692, 1.11, 19.313], [10.83, 2.95, 23.405], [4.58, 9.964, 19.599], [4.507, 6.524, 19.404], [2.009, 2.922, 19.744], [3.138, 2.948, 23.352], [3.384, 6.201, 14.7], [5.901, 4.691, 21.587], [9.836, 2.858, 19.39], [1.905, 8.077, 17.669], [5.9, 8.193, 21.585], [10.827, 9.949, 23.4], [3.291, 8.311, 19.268], [8.385, 9.947, 23.35], [8.427, 8.197, 21.393], [5.902, 1.194, 21.582], [8.512, 5.299, 14.841], [3.136, 9.945, 23.348], [9.705, 9.969, 19.125], [4.511, 2.921, 19.442], [3.18, 1.2, 21.392], [1.865, 1.136, 14.238], [3.178, 8.198, 21.388], [9.759, 7.626, 17.468], [5.578, 9.944, 23.397], [5.575, 6.442, 23.4], [7.298, 6.372, 19.591], [5.963, 6.619, 17.977], [1.766, 9.95, 21.874], [3.28, 1.152, 19.264], [8.429, 4.696, 21.395], [10.826, 6.446, 23.401], [6.386, 3.151, 15.949], [8.384, 6.45, 23.351], [2.045, 4.761, 17.853], [7.019, 2.944, 21.875], [6.024, 2.867, 18.058], [1.769, 2.95, 21.877], [7.512, 4.448, 17.69], [9.86, 6.381, 19.639], [8.43, 1.199, 21.394], [7.258, 9.954, 19.784], [8.388, 2.947, 23.352], [3.475, 4.721, 19.294], [4.428, 8.193, 22.973], [9.679, 8.196, 22.978], [8.687, 4.668, 19.316], [7.015, 6.443, 21.876], [9.682, 4.696, 22.979], [3.134, 6.448, 23.344], [4.434, 1.193, 22.976], [2.026, 6.525, 19.74], [0.864, 3.047, 18.03], [7.017, 9.945, 21.875], [0.65, 8.198, 21.588], [2.088, 1.457, 17.572], [7.257, 2.981, 19.74], [3.341, 3.218, 15.897], [4.884, 4.701, 17.697], [9.682, 1.199, 22.98], [5.978, 9.986, 18.205], [0.652, 1.202, 21.589], [3.18, 4.693, 21.39], [1.764, 6.447, 21.872], [7.287, 1.147, 17.833], [2.109, 9.967, 19.742], [0.65, 4.698, 21.586], [1.747, 6.726, 13.548], [9.64, -0.151, 13.783], [5.018, 0.765, 14.971], [4.788, 8.181, 14.985], [0.67, 2.515, 12.107], [3.27, 1.234, 15.768], [5.084, 3.612, 13.858], [6.39, 2.619, 12.182], [5.824, 6.351, 15.968], [7.037, 0.008, 13.403], [8.377, 2.047, 14.793], [3.742, 2.416, 11.89], [10.443, 1.208, 15.017], [9.94, 2.14, 16.834], [8.624, 3.709, 16.025], [4.58, 4.693, 15.54], [4.741, 8.337, 17.634], [10.037, 4.706, 17.546], [2.009, 1.196, 11.717], [1.086, 7.718, 15.248], [9.187, 8.239, 15.346], [7.237, 8.346, 17.764]]}, "run_times": ["melt and quench of 2 cells with the learned potential PET-MAD, 64 runs (166 atoms): 2,293 to 5,320 s each on 4 vCPUs (AMD EPYC, Intel Xeon).", "r²SCAN relaxation, 128 runs (166 atoms): 128 to 1,080 s each on 16 vCPUs (AMD EPYC, Intel Xeon).", "HSE06 single point, 4 runs (166 atoms): 468 to 737 s each on 16 vCPUs (AMD EPYC, Intel Xeon)."]}